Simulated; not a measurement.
{"formula": "Sr2AgAuBi2", "space_group": "P3m1", "property": "orbital make-up of the electronic states", "method": {"name": "r²SCAN+rVV10, with Löwdin's projections of the states", "program": "our DFT code", "known_error": "In our tests on 61 crystals, our DFT code and VASP agreed within 0.05 eV on a centre and 1 point on a share nine times in ten, but another choice of orbitals often changes a share by 10 to 60% of itself, and typically moves a centre by 0.1 eV, or by 0.3 for an early metal's d and 0.7 for a metal's p."}, "notes": ["Our DFT code projects the states on free atoms' orbitals, made orthogonal by Löwdin's method, and our own script averages over energy, so counts and shares are approximate.", "A shell's centre is the mean energy of the middle 80% of its filled states, over all its element's atoms, and its marks are the means around their 10% and 90% points. Its count includes its share of the bonds, so a formally empty shell has one too.", "Energies are from the Fermi level, and states are counted down to −12 eV, or −17 for Bi 6s and Bi 6p. A shell may have gaps between its marks, so its centre is a mean and needn't be a level. Weight in a distant band can pull a mark far out, and the centre too.", "Densities of states are of both spins, and are converged to about 5%, except beside narrow peaks and in dips. Those at the Fermi level are averaged over about 0.1 eV, so beside a steep edge they take in its tail.", "The rest of the states lies in shells that aren't named, such as most elements' outer s, or in no orbital, as between the atoms. Most metals' empty p shells aren't projected on, so their neighbours' counts and shares take in part of that weight.", "The empty d shell of Sr is projected on for the shares, and not for the counts.", "The d shell of Sr is wide enough to take in part of the neighbours' states, so its weight at the Fermi level can be too high.", "These states are calculated without spin–orbit coupling, which would split Au 5d and Bi 6p."], "values": {"filled_shells": {"Ag 4d": {"electrons_per_atom": 9.9, "centre_eV": -5.38, "lower_mark_eV": -5.8, "upper_mark_eV": -4.6}, "Au 5d": {"electrons_per_atom": 9.8, "centre_eV": -5.02, "lower_mark_eV": -5.8, "upper_mark_eV": -4.0}, "Bi 6s": {"electrons_per_atom": 1.8, "centre_eV": -11.51, "lower_mark_eV": -11.9, "upper_mark_eV": -7.9}, "Bi 6p": {"electrons_per_atom": 4.5, "centre_eV": -2.71, "lower_mark_eV": -5.7, "upper_mark_eV": -1.2}}, "states_at_the_fermi_level_per_eV_per_atom": 0.033, "mean_states_per_eV_per_atom_in_ranges_from_the_fermi_level": {"−1.5 to 0 eV": 0.31, "−0.3 to 0 eV": 0.026, "0 to 0.3 eV": 0.042, "0 to 1.5 eV": 0.45}, "shares_at_the_fermi_level_percent": {"Bi 6p": 51, "Sr 4d": 14, "Au 5d": 7, "Bi 6s": 5, "Ag 4d": 3, "the rest": 19}, "states_at_the_fermi_level_per_eV_per_atom_of_its_element": {"Sr 4d": 0.014, "Ag 4d": 0.006, "Au 5d": 0.014, "Bi 6s": 0.005, "Bi 6p": 0.051}}, "structure": {"cell": {"a": 4.851, "c": 8.612}, "sites": [["Sr", "1a", 0, 0, 0], ["Sr", "1a", 0, 0, 0.4979], ["Ag", "1b", "1/3", "2/3", 0.7288], ["Au", "1c", "2/3", "1/3", 0.2293], ["Bi", "1b", "1/3", "2/3", 0.2612], ["Bi", "1c", "2/3", "1/3", 0.7586]], "relaxed_in": "r²SCAN+rVV10", "starting_structure": "a calculated one from the Open Quantum Materials Database"}, "ground_state": {"method": "r²SCAN+rVV10", "program": "our DFT code", "energy_above_hull_meV_per_atom": 0, "magnetic_order": "none"}, "notes_on_the_results": {"notes": ["Within 1.5 eV of the Fermi level the density of states, per eV and atom and averaged over about 0.1 eV, is highest (1.09) at −1.35 eV. It stays above half of that from −2.63 to −1.18 eV, which reaches beyond those 1.5 eV. Within 1.5 eV of the Fermi level it is lowest (0.024) at −0.10 eV."]}, "run_times": {"this_property": ["Our DFT code, r²SCAN+rVV10 single point with density of states, 2 runs (6 atoms, 324 k-points, 2,048-point k-mesh for the density of states): 22 to 28 s each on 16 vCPUs (AMD EPYC).", "Of these, the runs added for the analysis of the shells (methods run: r²SCAN+rVV10) used 5.9 vCPU-minutes.", "Of these, the runs added for the analysis of the Fermi level (methods run: r²SCAN+rVV10) used 7.5 vCPU-minutes.", "A calculation may also rest on runs that weren't added for it."]}}